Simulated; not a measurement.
{"formula": "Co5Ni4", "space_group": "I4/mmm", "property": "Bader charges", "method": {"name": "r²SCAN, with Bader's analysis of the density", "program": "our DFT code", "known_error": "In our tests on over 100 crystals, our DFT code's and VASP's mean charges of an element differed by 0.01 e in the median, and by about 0.3 e at most, in perchlorates, where our DFT code's match a calculation with all the electrons."}, "notes": ["A Bader charge is not an oxidation state: in a salt it's usually smaller, and in an alloy it also counts how the atoms share the space.", "Our own script averages the atoms' charges, and gives any maximum of the density on a bond between two like atoms of a non-metal or metalloid to those atoms.", "Electrons between the atoms, as in an electride, count as an atom's unless the density has a maximum there.", "The remaining notes are on the crystal's structure and ground state.", "r²SCAN puts the magnetic metals Cr, Fe and Co too low in energy beside many of their compounds, so one that has been made can seem unstable, most of all where that element is among its competing phases.", "r²SCAN can give a metal moments that are too large, or that the real one lacks, and can choose the wrong order."], "values": {"mean_charges_e": {"Co": 0.11, "Ni": -0.13}, "mean_basin_volumes_Å3": {"Co": 10.5, "Ni": 10.8}}, "structure": {"cell": {"a": 7.368, "c": 3.514}, "sites": [["Co", "2a", 0, 0, 0], ["Co", "8h", 0.3341, 0.3341, 0], ["Ni", "8i", 0.3337, 0, 0]], "relaxed_in": "r²SCAN", "starting_structure": "a calculated one from the Alexandria database"}, "ground_state": {"method": "r²SCAN", "program": "our DFT code", "energy_above_hull_meV_per_atom": 24, "magnetic_order": "ferromagnetic"}, "run_times": {"this_property": ["Our DFT code, r²SCAN single point with Bader charges (9 atoms, 1,029 k-points, spin-polarised): 1.8 min on 4 vCPUs (AMD EPYC)."]}}